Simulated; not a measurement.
{"formula": "Hf2Zr3Fe2", "space_group": "C2/m", "property": "magnetic ground state among collinear orders", "method": {"name": "r²SCAN", "program": "dft", "known_error": "On metals of V to Ni other than oxides and halides in our tests, it told rightly whether a magnet has a net moment or is an antiferromagnet in 82 of 96, made strong magnets' net moments 14% too large on average, and gave moments to 13 of 22 that have no magnetic order. Its competing phases and elements may have used any of our builds. Put on one zero, their energies agreed within 0.13 meV per atom in nine of ten, but about one magnetic run in fifty ended in another state."}, "notes": ["The moments are spins alone, and a site's is that within a sphere whose radius is about 0.4 of its atom's shortest bond.", "A label such as Zr2 counts that element's sites, in the structure's order.", "The values with spin–orbit coupling rest on a further run, with no atom moved and the spins started along c. All the others leave it out.", "r²SCAN puts the magnetic metals Cr, Fe and Co too low in energy beside many of their compounds, so one that has been made can seem unstable, most of all where that element is among its competing phases.", "Plain r²SCAN's moments in the antiferromagnetic metals that we tested were about right where the measured ones are large, but 1 to 2 μB too high where those are about 2 μB or less. Plain r²SCAN also gives moments, small or large, to many metals that have no magnetic order."], "caution": "Some of these results are doubtful; see the notes after them.", "values": {"magnetic_order": "antiferromagnetic", "kind_of_order_is_decided_in_this_method": true, "net_moment_μB_per_formula_unit": 0.0, "site_moments_μB": {"Hf": [0.07, -0.07], "Zr2": [0.06, -0.06], "Fe": [1.31, -1.31]}, "with_spin_orbit": {"sizes_of_spin_moments_μB": {"Fe": 1.3}}, "without_it_on_the_same_k_points": {"sizes_of_spin_moments_μB": {"Fe": 1.3}}, "list_of_orders": [{"order": "the ground state's order (spins opposed in none of the Fe–Fe pairs at 3.28 Å, all at 4.22 Å, all at 4.26 Å and all at 5.16 Å)", "energy_meV_per_magnetic_atom": -29}, {"order": "spins opposed in none of the Fe–Fe pairs at 3.28 Å, all at 4.22 Å, all at 4.26 Å and none at 5.16 Å", "energy_meV_per_magnetic_atom": -19.9}, {"order": "spins opposed in none of the Fe–Fe pairs at 3.28 Å, all at 4.22 Å, none at 4.26 Å and none at 5.16 Å", "energy_meV_per_magnetic_atom": -19.4}, {"order": "spins opposed in none of the Fe–Fe pairs at 3.28 Å, none at 4.22 Å, all at 4.26 Å and none at 5.16 Å", "energy_meV_per_magnetic_atom": -17.0}, {"order": "parallel spins on Fe", "energy_meV_per_magnetic_atom": 0}, {"order": "spins opposed in all of the Fe–Fe pairs at 3.28 Å, all at 4.22 Å, half at 4.26 Å and half at 5.16 Å (1.0 μB on Fe)", "energy_meV_per_magnetic_atom": 37}]}, "structure": {"cell": {"a": 10.977, "b": 3.282, "c": 8.351, "beta": 115.7}, "sites": [["Hf", "4i", 0.3354, 0, 0.1759], ["Zr", "2a", 0, 0, 0], ["Zr", "4i", 0.1124, 0, 0.4333], ["Fe", "4i", 0.3213, 0, 0.7589]], "relaxed_in": "r²SCAN", "starting_structure": "a calculated one from the Alexandria database"}, "ground_state": {"method": "r²SCAN", "program": "dft", "energy_above_hull_meV_per_atom": 126}, "notes_on_the_results": {"notes": ["By their coarse meshes of k-points, the list's energies can be several meV off.", "Spins are parallel out to 3.28 Å, and opposed in all of the Fe–Fe pairs at 4.24 Å and in all at 5.18 Å. The spins form alternating (001) layers, 3.6 to 3.9 Å apart.", "This is the lowest state found from 19 collinear starts. The list's distances and energies, per Fe, are from rougher runs with fewer k-points, on the structure relaxed from parallel spins. With the two compared states relaxed and with the full k-points, this state lies 32 meV per Fe below the state whose large Fe spins are parallel. The list leaves out further states, from −15.6 up."]}}